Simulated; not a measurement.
{"formula": "V7Ir", "space_group": "I4/mmm", "property": "Bader charges", "method": {"name": "r²SCAN, with Bader's analysis of the density", "program": "our DFT code", "known_error": "In our tests on over 100 crystals, our DFT code's and VASP's mean charges of an element differed by 0.01 e in the median, and by about 0.3 e at most, in perchlorates, where our DFT code's match a calculation with all the electrons."}, "notes": ["Sites are numbered by element in the order of the structure's list, and are given only where an element's atoms differ by 0.05 e or more.", "A Bader charge is not an oxidation state: in a salt it's usually smaller, and in an alloy it also counts how the atoms share the space.", "Our own script averages the atoms' charges, and gives any maximum of the density on a bond between two like atoms of a non-metal or metalloid to those atoms.", "Electrons between the atoms, as in an electride, count as an atom's unless the density has a maximum there.", "The values leave out spin–orbit coupling."], "structure": {"cell": {"a": 4.209, "c": 11.919}, "sites": [["V", "2a", 0, 0, 0], ["V", "4e", 0, 0, 0.2461], ["V", "8g", 0, 0.5, 0.1265], ["Ir", "2b", 0, 0, 0.5]], "relaxed_in": "r²SCAN", "starting_structure": "a calculated one from the Alexandria database"}, "values": {"mean_charges_e": {"V": 0.33, "Ir": -2.29}, "charges_of_unlike_sites_e": {"V1": 0.44, "V2": 0.09, "V3": 0.42}, "mean_basin_volumes_Å3": {"V": 11.9, "Ir": 22.2}}, "ground_state": {"method": "r²SCAN", "program": "our DFT code", "energy_above_hull_meV_per_atom": 0, "magnetic_order": "none"}, "run_times": {"this_property": ["Our DFT code, r²SCAN single point with Bader charges (8 atoms, 864 k-points): 29 s on 4 vCPUs (AMD EPYC)."]}}